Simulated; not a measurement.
{"formula": "TiTaB2", "space_group": "Amm2", "property": "electron–phonon coupling and superconductivity", "method": {"name": "Harmonic phonons and their coupling to the electrons by linear response in PBEsol, with spin–orbit coupling, and then the isotropic Eliashberg equations, with an assumed μ* of 0.13, the conventional value (arXiv:cond-mat/9604124), which we take at the phonons' root mean square energy", "program": "dft", "known_error": "In our tests on 11 heavy superconductors it gave 0.4 to 3.4 times the measured transition temperatures, and typically 0.8 times."}, "notes": ["The mesh of phonons stands for a supercell 13 Å wide. The electrons' smearing of 0.4 eV, with which the phonons were calculated, can hide a weak charge-density wave. For the sums over the Fermi surface, the phonons and their coupling were interpolated onto a much denser mesh.", "With an eighth of the points on the mesh for the Fermi surface, λ comes out within 1%. The full mesh's density of states is within 3% of the converged one. The phonons' own mesh wasn't refined. At q = (0, 0.5, 0.5), q = (0.5, 0, 0) and q = (0.5, 0, 1) in the reciprocal axes of the cell that is given, where a distortion would double the primitive cell, the phonons are merely interpolated, so an instability there could be missed.", "A transition temperature of zero means that none was found down to 0.1 K.", "It's in PBEsol since we don't run r²SCAN's linear response with spin–orbit coupling."], "caution": "Some of these results are doubtful; see the notes after them.", "structure": {"cell": {"a": 3.085, "b": 3.274, "c": 8.609}, "sites": [["Ti", "2a", 0, 0, 0], ["Ta", "2b", 0.5, 0, 0.2909], ["B", "2a", 0, 0, 0.7023], ["B", "2b", 0.5, 0, 0.5853]], "relaxed_in": "r²SCAN", "starting_structure": "a calculated one from the Open Quantum Materials Database"}, "values": {"electron_phonon_coupling_lambda": 0.28, "lambda_by_the_element_that_moves": {"Ti": 0.09, "Ta": 0.09, "B": 0.1}, "three_lowest_branches_share_of_lambda_percent": 31, "most_strongly_coupled_share_of_the_zone_that_gives_half_of_lambda_percent": 33, "superconducting_temperature_K": 0.0, "superconducting_temperature_at_other_mu_star_K": {"0.10": 0, "0.16": 0}, "superconducting_temperature_anisotropic_K": 0.0, "sommerfeld_coefficient_with_phonon_enhancement_mJ_per_K2_per_mol_of_formula_units": 4.8, "states_of_both_spins_at_fermi_level_per_eV_per_atom": 0.4, "plasma_energy_eV": 4.8, "root_mean_square_fermi_speed_1e6_m_per_s": 0.49, "coupling_weighted_logarithmic_mean_phonon_energy_meV": 37, "coupling_weighted_root_mean_square_phonon_energy_meV": 49, "lambda_times_mean_square_phonon_energy_meV2": 680, "phonon_energy_below_which_half_of_lambda_lies_meV": 36, "highest_phonon_energy_meV": 90}, "ground_state": {"method": "r²SCAN", "program": "dft", "energy_above_hull_meV_per_atom": 0, "magnetic_order": "none"}, "notes_on_the_results": {"notes": ["The values aren't for the structure given, but for the one to which it relaxes again in PBEsol without spin–orbit coupling, where its volume is 1.4% smaller.", "The density of states is averaged over much less than 0.1 eV, and a mean over that range differs from it."]}, "run_times": {"this_property": ["PBEsol single point (4 atoms, 200 k-points): 4 s on 4 vCPUs (Intel Xeon).", "PBEsol relaxation (4 atoms, 864 k-points, 6 steps): 19 s on 4 vCPUs (Intel Xeon).", "PBEsol relaxation (4 atoms, 4,800 k-points, 4 steps): 18 s on 16 vCPUs (Intel Xeon).", "PBEsol+SOC DFPT electron–phonon coupling with its ground state, Boltzmann resistivity and Eliashberg equations (4 atoms, 972 k-points, 36-point q-mesh, 18,432-point fine k- and q-mesh): 45 min on 60 vCPUs (Intel Xeon).", "Together these used 45 vCPU-hours."]}}